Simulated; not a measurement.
{"formula": "C18H16N2O2", "space_group": "P-1", "property": "effective masses", "method": {"name": "r²SCAN+rVV10 without spin–orbit coupling or phonons, as the bare bands' conductivity masses, averaged over each edge's carriers at 300 K", "program": "The DFT code and BoltzTraP2 26.3.1"}, "notes": ["A carrier's mass is the harmonic mean over directions.", "The distance to the next band is the least at one k-point, among the states within 0.1 eV of the edge.", "A density-of-states mass gives the effective density of states at 300 K, and can lie under the conductivity mass where a band isn't parabolic.", "Coordinates of k are in the reciprocal axes of the conventional cell.", "The remaining notes are on the crystal's structure and ground state.", "In a crystal of molecules, the gap in r²SCAN+rVV10 was typically 35 to 45% narrower than by G₀W₀ in our tests."], "caution": "Some of these results are doubtful; see the notes after them.", "values": {"electron_mass_mₑ": 19, "electron_masses_by_direction_mₑ": {"at 17° from c": 11, "at 18° from the normal to the bc plane": 24, "at 6° from the normal to the ac plane": 42}, "electron_density_of_states_mass_mₑ": 10, "effective_density_of_conduction_states_at_300_K_per_cm3": 8.5e+20, "conduction_bottom_at": "Γ", "distance_to_the_next_conduction_band_eV": 0.0, "hole_mass_mₑ": 20, "hole_masses_by_direction_mₑ": {"at 8° from [10−1]": 9.4, "at 23° from [1−11]": 37, "at 17° from [111]": 50}, "hole_density_of_states_mass_mₑ": 12, "effective_density_of_valence_states_at_300_K_per_cm3": 1e+21, "valence_top_at": "near k = (0.37, 0.17, −0.26)", "distance_to_the_next_valence_band_eV": 0.06}, "structure": {"cell": {"a": 7.333, "b": 9.826, "c": 10.404, "alpha": 79.22, "beta": 74.16, "gamma": 76.55}, "sites": [["C", "2i", 0.0226, 0.154, 0.1598], ["C", "2i", 0.0503, 0.1519, 0.4206], ["C", "2i", 0.1312, 0.8258, 0.6054], ["C", "2i", 0.145, 0.8245, 0.7369], ["C", "2i", 0.1594, 0.6331, 0.302], ["C", "2i", 0.1695, 0.5348, 0.2193], ["C", "2i", 0.2036, 0.1348, 0.1875], ["C", "2i", 0.2066, 0.7633, 0.2433], ["C", "2i", 0.2184, 0.1331, 0.319], ["C", "2i", 0.2281, 0.5683, 0.0791], ["C", "2i", 0.2392, 0.4636, 0.9943], ["C", "2i", 0.2632, 0.7887, 0.1035], ["C", "2i", 0.3022, 0.4753, 0.8594], ["C", "2i", 0.3154, 0.3652, 0.7799], ["C", "2i", 0.3208, 0.1323, 0.7672], ["C", "2i", 0.3431, 0.3975, 0.6397], ["C", "2i", 0.3492, 0.1562, 0.6278], ["C", "2i", 0.3599, 0.2923, 0.5628], ["H", "2i", 0.0132, 0.1532, 0.0578], ["H", "2i", 0.061, 0.1486, 0.5229], ["H", "2i", 0.1141, 0.6092, 0.4108], ["H", "2i", 0.1327, 0.432, 0.2608], ["H", "2i", 0.2013, 0.8447, 0.3024], ["H", "2i", 0.1901, 0.3683, 0.0484], ["H", "2i", 0.2618, 0.8116, 0.5255], ["H", "2i", 0.3028, 0.8888, 0.0542], ["H", "2i", 0.3151, 0.7662, 0.8585], ["H", "2i", 0.3156, 0.0267, 0.8203], ["H", "2i", 0.3473, 0.571, 0.8026], ["H", "2i", 0.3604, 0.1197, 0.3371], ["H", "2i", 0.3389, 0.158, -0.0007], ["H", "2i", 0.3497, 0.5055, 0.5938], ["H", "2i", 0.3623, 0.0693, 0.5733], ["H", "2i", 0.3827, 0.3149, 0.454], ["O", "2i", 0.3229, 0.8037, 0.7602], ["O", "2i", 0.3677, 0.117, 0.0892], ["N", "2i", 0.2749, 0.6949, 0.0231], ["N", "2i", 0.3042, 0.2328, 0.8419]], "relaxed_in": "r²SCAN+rVV10", "starting_structure": "a measured one from the Crystallography Open Database"}, "ground_state": {"method": "r²SCAN+rVV10", "program": "dft", "energy_above_hull_meV_per_atom": 199, "magnetic_order": "none"}, "notes_on_the_results": {"notes": ["HSE06 puts the valence top at zone-boundary point k = (0.5, 0.5, 0), so the holes' masses may differ from these.", "The remaining notes are on the crystal's structure and ground state.", "Its volume ends 6% smaller than in the measured structure from which it began. The calculation leaves out thermal and zero-point expansion."], "on_the_method": {"known_error": "We have no test on crystals of molecules or on bands as narrow as its electrons' and holes', whose masses depend strongly on the functional, and whose real carriers often hop as small polarons."}}, "run_times": {"this_property": ["r²SCAN+rVV10 single point with band energies, 5 runs (76 atoms, 18 k-points): from 18 s (bands at 46 k-points) to 2.2 min (bands at 320 k-points) on 16 vCPUs, summing to 5.3 min.", "BoltzTraP2, band interpolation and Boltzmann transport (76 atoms, 5 bands, 217 irreducible k-points): 3 s on 4 vCPUs (AMD EPYC).", "Together these used 85 vCPU-minutes."]}}